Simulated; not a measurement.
{"subject": "Segregation of S to the coincidence interface of Ru(0001) with N-terminated wurtzite AlN(000-1)", "series": ["Guests at the coincidence interface of Ru(0001) with N-terminated wurtzite AlN(000-1), in which the guest changes", "S at the interfaces of Ru (hcp), in which the other material or the faces that meet changes"], "method": "Plane-wave PAW r²SCAN, at a cutoff of 510 eV, with no spin–orbit coupling, zero-point energy or entropy. The periodic cell has 156 sites and one guest for every 0.76 nm² of the interface, 9.4 Å from its images. Its size is fixed, and its second interface, whose atoms are held, is 15.0 Å away across the Ru. The learned potential PET-MAD proposed forms at the interface from 50 starts. r²SCAN relaxed 4 of those forms, mostly the likeliest to be lowest. The perfect crystal, in a cell of 96 sites, was searched likewise. The starts had the guest both on sites and in holes, and an atom that it replaces goes to the perfect crystal. A guest beside a vacancy wasn't tried, and a large one may lie lower there. Nor was it tried on the sites of the AlN or inside that, where it may lie lower. Relaxations ran to 0.015 eV/Å, looser than the program's default, on 6 k-points with a Gaussian smearing of 0.25 eV. Each energy is a single point on 31 k-points, at a smearing of 0.15 eV, with a search for lower electronic states, extrapolated to no smearing. In those the program solves a few k-points and interpolates to the rest, which isn't its default, and the search's trials take a coarser mesh. The other cells' meshes are about as dense. The other methods are such single points on r²SCAN's lowest structures, scaled to their own volume of Ru: PBEsol (480 eV, lengths × 0.9954) and RPBE (480 eV, lengths × 1.0116). Neighbours are an element's atoms up to 1.25 times as far as its nearest. A segregation energy is a form's energy less that of the guest's lowest form in the perfect crystal, so a negative one means that the interface binds it. Whether the guest would dissolve or precipitate isn't tested.", "known_errors": "In our tests on 6 cases at interfaces, twice the area moved the lowest segregation energy by 0.04 eV on average (8% of the mean size, and at most 0.11 eV), and the change in the work of separation by 0.07 eV on average (8% of the mean size, and at most 0.18 eV). Harder searches on other potentials found a form over 0.05 eV lower, in the bulk or at the interface, in none of 20 random cases, and on the faces in 4 of 20. None of those tests had a compound wire or SiO2. ", "lab_check": "Too few measurements could be compared to pass or fail our segregation energies at interfaces. Against the only one, a loosely measured enthalpy at Al's interface with Al₂O₃, r²SCAN bound the guest too weakly, by 57% of the measured size.", "clean_interface": {"method": "r²SCAN", "surface_cells_of_wire_and_partner": [4, 3], "angle_between_their_shortest_lattice_vectors_deg": 30.0, "wire_strain_percent": 0, "partner_principal_strains_percent": [0.5, 0.5], "wire_thickness_A": 15.0, "partner_thickness_A": 10.3, "wire_atoms_in_a_full_layer": 12, "wire_atoms_added_at_the_interface": 0, "wires_outer_layers": [{"atoms": 12, "spacing_from_the_partners_first_layer_A": 2.09}], "pairs_across_the_interface": {"Ru-Al": {"shortest_A": 2.83, "within_3.2_A": {"pairs_per_nm2": 11.8, "mean_A": 2.83}}, "Ru-N": {"shortest_A": 2.2, "within_2.6_A": {"pairs_per_nm2": 11.8, "mean_A": 2.2}}}, "work_of_separation_J_m2": 3.52, "work_of_parting_one_layer_within_the_wire_J_m2": 5.36, "found_by": "learned potentials' searches over translations and the number of the wire's atoms, with the lowest forms relaxed in r²SCAN. The orientation and termination were chosen, and the interface was kept sharp."}, "in_the_perfect_crystal": [{"form": "in place of Ru", "r²SCAN": {"site_without_the_guest": {"neighbours": "12 Ru at a mean 2.67 Å", "Voronoi_volume_A3": 13.5}, "guest_off_that_site_A": 0.47, "guest_to_neighbours_A": {"Ru": [2.36, 2.37, 2.53, 2.53, 2.54, 2.54, 2.8, 2.81]}, "guest_Voronoi_volume_A3": 13.7, "largest_move_of_the_host_A": 0.06, "guest_Bader_charge_e": -0.56}}], "at_the_interface": [{"form": "in place of Ru, 1.1 Å from the plane (the roomiest site)", "such_places_per_nm2": 3.95, "r²SCAN": {"site_without_the_guest": {"neighbours": "9 Ru at a mean 2.65 Å, 3 N at a mean 2.80 Å and 3 Al at a mean 3.23 Å", "Voronoi_volume_A3": 13.7}, "guest_to_neighbours_A": {"Ru": [2.4, 2.4, 2.4, 2.41, 2.41, 2.41, 2.94, 2.95, 2.95], "N": [3.08, 3.08, 3.08]}, "guest_Voronoi_volume_A3": 13.4, "largest_move_of_the_host_A": 0.18, "guest_Bader_charge_e": -0.5, "segregation_energy_eV": -2.38}}, {"form": "in place of Ru, 1.0 Å from the plane", "such_places_per_nm2": 11.84, "r²SCAN": {"site_without_the_guest": {"neighbours": "1 N at a mean 2.20 Å, 9 Ru at a mean 2.67 Å and 3 Al at a mean 3.26 Å", "Voronoi_volume_A3": 13.3}, "guest_off_that_site_A": 0.5, "guest_to_neighbours_A": {"Ru": [2.31, 2.33, 2.37, 2.42, 2.55, 2.71, 2.85, 2.85], "N": [2.85, 3.22, 3.31], "Al": [2.99]}, "guest_Voronoi_volume_A3": 13.3, "largest_move_of_the_host_A": 0.59, "guest_Bader_charge_e": -0.55, "segregation_energy_eV": -1.8}}, {"form": "in place of Ru, 2.5 Å from the plane (the tightest site)", "such_places_per_nm2": 11.84, "r²SCAN": {"site_without_the_guest": {"neighbours": "12 Ru at a mean 2.65 Å", "Voronoi_volume_A3": 13.2}, "guest_off_that_site_A": 0.64, "guest_to_neighbours_A": {"Ru": [2.26, 2.26, 2.29, 2.46, 2.64, 2.68]}, "guest_Voronoi_volume_A3": 13.4, "largest_move_of_the_host_A": 0.18, "guest_Bader_charge_e": -0.46, "segregation_energy_eV": -0.14}}], "lowest_form": {"segregation_energy_eV": {"r²SCAN": -2.38, "PBEsol": -2.25, "RPBE": -2.21}, "agreement": "The methods agree on the sign. In r²SCAN, PBEsol and RPBE the interface binds the guest. They span 0.17 eV, or 7% of the largest."}, "cohesion": {"method": "The cell is parted between its two materials by 13 Å of vacuum, with a dipole correction, and relaxed. The change in the work of separation is the guest's energy on the faces less that in its lowest form at the interface (Rice and Wang's measure), so a positive one strengthens it and a negative one embrittles it. This is ideal brittle parting, with no plasticity, and it matters only as far as the guest gathers there. r²SCAN relaxed 4 forms on the faces, all but one from the potential. The two materials stay joined at the cell's second interface.", "lab_check": "This sort missed its lab check, of the sign of a guest's effect on adhesion. With the guest in the lowest form that counted on either face, r²SCAN (in some cases r²SCAN+rVV10) had the right sign in 12 of 13 cases where it lowers a measured adhesion, and in 6 of 11 where it raises one (3 of 11 before we found values on oxides' faces unsound, and stopped counting them). With the guest kept on the wire's face those were 9 of 13 and 9 of 11. Most of the measurements are loose, and a bare face can be far more reactive than a real one.", "doubts": ["Some of these results are doubtful; see the notes after them."], "with_the_guest_on_the_face_of_the_wire": {"form": "added, 1.6 Å beyond the outermost plane of the face of Ru", "r²SCAN": {"guest_to_neighbours_A": {"Ru": [2.3, 2.3, 2.3]}, "largest_move_of_the_host_A": 0.12, "guest_Bader_charge_e": -0.51, "change_in_work_function_eV": 0.08, "segregation_energy_eV": -4.79}, "change_in_work_of_separation_eV_per_guest": {"r²SCAN": -2.41, "PBEsol": -2.33, "RPBE": -2.33}, "at_this_coverage": {"r²SCAN": {"J_m2": -0.51, "percent_of_the_clean_work": -14.4}}, "agreement": "The methods agree on the sign. In r²SCAN, PBEsol and RPBE it lowers the work of separation of the interface. They span 0.08 eV, or 3% of the largest."}, "with_the_guest_on_the_face_of_the_other_material": {"form": "added, 1.0 Å beyond the outermost plane of the face of AlN", "r²SCAN": {"guest_to_neighbours_A": {"N": [1.71, 1.72, 1.72]}, "largest_move_of_the_host_A": 0.41, "guest_Bader_charge_e": 1.44, "change_in_work_function_eV": 0.36, "segregation_energy_eV": -2.95}, "change_in_work_of_separation_eV_per_guest": {"r²SCAN": -0.56, "PBEsol": -2.03, "RPBE": -1.23}, "at_this_coverage": {"r²SCAN": {"J_m2": -0.12, "percent_of_the_clean_work": -3.4}}, "agreement": "The methods agree on the sign. In r²SCAN, PBEsol and RPBE it lowers the work of this parting, which isn't the easiest. They span 1.47 eV, or 72% of the largest."}, "notes_on_the_results": {"doubts": ["In r²SCAN, PBEsol and RPBE, on the faces, the cell without the guest is magnetic, and the guest can change its moments."]}}, "structure": {"about": "The lowest form at the interface, relaxed in r²SCAN, in Å, from the guest outwards. The interface is normal to z.", "cell": [[8.113, 4.684, 0.0], [-8.113, 4.684, 0.0], [0.0, 0.0, 25.293]], "atoms": "S 0.00 0.00 0.00; Ru -0.04 -1.60 -1.79; Ru -1.36 0.84 -1.79; Ru 1.41 0.76 -1.79; Ru -2.38 -0.01 0.39; Ru 1.18 2.07 0.39; Ru 1.20 -2.06 0.39; Ru -1.45 -2.53 0.37; Ru 2.92 0.01 0.37; Ru -1.47 2.53 0.37; N 0.91 1.59 2.48; N -1.83 0.00 2.48; N 0.92 -1.59 2.48; Al 1.79 0.00 2.99; Al -0.90 1.55 2.99; Al -0.89 -1.55 2.99; Ru -2.70 -1.55 -1.69; Ru 0.00 3.11 -1.69; Ru 2.69 -1.56 -1.69; Ru 0.00 0.00 -3.86; N 3.59 -0.01 2.44; N -1.79 3.11 2.44; N -1.80 -3.10 2.44; Ru -4.01 0.75 -1.70; Ru 1.36 -3.85 -1.70; Ru 2.65 3.10 -1.70; Ru 4.07 0.83 -1.73; Al 1.81 3.13 2.99; Ru -4.14 -2.17 0.37; Al -3.61 0.00 2.99; Al 1.80 -3.13 2.99; Ru 1.34 2.35 -3.85; Ru -2.70 -0.01 -3.85; Ru 1.36 -2.34 -3.85; Ru -4.16 2.18 0.37; Ru -1.38 -2.36 -3.87; Ru -1.35 2.38 -3.87; Ru 2.73 -0.02 -3.87; N 1.80 0.00 4.90; N -0.90 1.56 4.90; N -0.90 -1.56 4.90; N -4.50 -1.57 2.43; N -4.50 1.58 2.43; Ru 5.41 0.00 0.27; Ru -5.41 0.00 0.30; Al 4.51 1.56 2.99; Al 4.51 -1.56 2.99; Al 0.90 1.56 5.47; Al -1.81 0.00 5.47; Al 0.90 -1.57 5.47; Ru 5.36 -1.58 -1.73; Ru -4.06 -2.32 -3.83; Ru -4.07 2.33 -3.83; N 1.81 3.13 4.90; N -3.62 0.00 4.90; N 1.81 -3.13 4.90; Ru 0.00 -1.57 -5.99; Ru 1.36 0.78 -5.99; Ru -1.36 0.78 -5.99; Al -1.80 3.12 5.47; Al 3.60 0.00 5.47; Al -1.80 -3.12 5.47; Ru -5.41 0.00 -3.82; Ru 5.41 0.00 -3.84; Ru 0.00 3.13 -5.99; Ru 2.71 -1.56 -5.99; Ru -2.71 -1.56 -5.99; N 4.51 1.56 4.89; N 4.51 -1.56 4.89; Ru 6.80 0.75 -1.73; Al -4.51 -1.56 5.47; Al -4.51 1.56 5.47; Ru -4.06 0.78 -5.99; Ru 4.06 0.79 -5.99; N 0.90 1.56 7.37; N 0.90 -1.56 7.37; N -1.80 0.00 7.37; N -7.23 -0.01 2.43; Al 7.21 0.00 2.99; Ru -7.92 -0.01 0.37; Ru 0.00 0.00 -8.11; Al -0.90 1.56 7.95; Al 1.80 0.00 7.95; Al -0.90 -1.56 7.95; N -1.80 3.12 7.37; N 3.61 0.00 7.37; N -1.80 -3.13 7.37; Ru 5.40 -1.56 -5.99; Ru -5.41 -1.56 -5.99; Ru -1.35 -2.33 -8.13; Ru 2.70 0.00 -8.13; Ru -1.35 2.33 -8.13; Ru 1.36 2.35 -8.13; Ru 1.35 -2.35 -8.13; Ru -2.71 0.00 -8.13; N 7.21 0.00 4.89; Al 1.80 3.12 7.95; Al -3.60 0.00 7.95; Al 1.80 -3.12 7.95; N -4.51 -1.56 7.37; N -4.51 1.56 7.37; Ru -8.09 -0.01 -3.83; Al -7.21 0.00 5.47; Ru -6.76 0.78 -5.99; Ru 6.76 0.78 -5.99; Al 4.51 1.56 7.95; Al 4.51 -1.56 7.95; Ru 4.06 2.34 -8.13; Ru 4.06 -2.34 -8.13; Ru 5.41 0.00 -8.12; Ru -5.41 0.00 -8.13; N 1.81 0.00 9.85; N -0.91 1.57 9.85; N -0.90 -1.57 9.85; N -7.21 0.00 7.37; Ru -1.36 0.76 -10.25; Ru 1.34 0.80 -10.25; Ru 0.02 -1.56 -10.25; N 1.80 3.12 9.85; N 1.80 -3.12 9.85; N -3.60 0.00 9.85; Al 0.89 1.54 10.47; Al -1.78 0.00 10.47; Al 0.89 -1.54 10.47; Ru 0.00 3.12 -10.24; Ru -2.70 -1.56 -10.24; Ru 2.70 -1.56 -10.24; Al 7.21 0.00 7.95; N 4.50 1.57 9.85; N 4.50 -1.57 9.85; Ru 4.05 0.76 -10.24; Ru -1.37 -3.89 -10.24; Ru -2.68 3.13 -10.25; Ru -4.07 0.80 -10.25; Al -1.81 3.14 10.47; Al 3.63 0.00 10.47; Al -1.81 -3.14 10.47; Ru 8.11 0.00 -8.13; Al -4.52 1.54 10.47; Al -4.52 -1.54 10.47; Ru -5.39 -1.56 -10.25; N 7.22 0.00 9.85; Ru -6.77 0.76 -10.25; Ru 0.00 0.00 -12.35; Ru 2.70 -0.01 -12.32; Ru -1.34 2.34 -12.32; Ru -1.36 -2.33 -12.32; Ru 1.35 2.35 -12.32; Ru 1.36 -2.34 -12.32; Ru -2.71 -0.01 -12.32; Al -7.19 0.00 10.47; Ru -0.01 4.67 -12.32; Ru 4.05 -2.33 -12.32; Ru -4.05 -2.34 -12.32; Ru 5.41 0.00 -12.35; Ru -5.41 0.00 -12.35"}, "run_times": ["relaxations with the learned potential PET-MAD, which propose the guest's sites, 3 runs (96 to 156 atoms): 98 to 423 s each on 16 vCPUs (AMD EPYC, Intel Xeon).", "r²SCAN relaxation, 11 runs (96 to 157 atoms): 80 to 1,933 s each on 8 vCPUs (AMD EPYC, Intel Xeon).", "r²SCAN single point, with a search for lower electronic states, in the DFT code, 2 runs (96 atoms): 664 to 815 s each on 8 vCPUs (AMD EPYC).", "PBEsol stresses of the perfect crystal, for its lattice, in the DFT code (2 atoms): 13 s on 16 vCPUs (AMD EPYC).", "PBEsol single point, with a search for lower electronic states, in the DFT code, 2 runs (96 atoms): 564 to 578 s each on 8 vCPUs (AMD EPYC).", "RPBE stresses of the perfect crystal, for its lattice, in the DFT code (2 atoms): 13 s on 16 vCPUs (AMD EPYC).", "RPBE single point, with a search for lower electronic states, in the DFT code, 2 runs (96 atoms): 588 to 739 s each on 8 vCPUs (AMD EPYC).", "r²SCAN single point, with a search for lower electronic states, in the DFT code, 4 runs (156 atoms): 695 to 1,122 s each on 16 vCPUs (AMD EPYC, AMD EPYC 9755, Intel Xeon).", "PBEsol single point, with a search for lower electronic states, in the DFT code, 4 runs (156 to 157 atoms): 26 to 113 s each on one H100.", "PBEsol single point, with a search for lower electronic states, in the DFT code (156 atoms): 506 s on 16 vCPUs (AMD EPYC).", "RPBE single point, with a search for lower electronic states, in the DFT code, 4 runs (156 to 157 atoms): 27 to 108 s each on one H100.", "RPBE single point, with a search for lower electronic states, in the DFT code (156 atoms): 441 s on 16 vCPUs (AMD EPYC).", "r²SCAN relaxation (156 atoms): 1,212 s on 16 vCPUs (AMD EPYC).", "r²SCAN relaxation, 5 runs (156 to 157 atoms): 35 to 143 s each on one H100.", "r²SCAN single point, with a search for lower electronic states, in the DFT code (156 atoms): 125 s on one H200.", "r²SCAN single point, with a search for lower electronic states, in the DFT code, 3 runs (156 to 157 atoms): 118 to 161 s each on one H100.", "PBEsol single point, with a search for lower electronic states, in the DFT code (156 atoms): 87 s on one H200.", "RPBE single point, with a search for lower electronic states, in the DFT code (156 atoms): 95 s on one H200."]}